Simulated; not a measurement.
{"formula": "C14H20N2O3S", "space_group": "P-1", "property": "band gap", "method": {"name": "HSE06, without phonons or spin–orbit coupling, but for the values that name the coupling", "program": "dft", "known_error": "In our tests on crystals of molecules or rare-gas atoms, HSE06's gap was 2 to 4.6 eV narrower than our G₀W₀'s and 3.8 narrower than one measured band gap, though 0.3 above one edge of absorption."}, "notes": ["HSE06's band edges were sought on its k-mesh, at points where the ground state's bands lie at or near their edges, and where its own levels pointed to a narrower gap. So a place that symmetry doesn't fix is usually taken from those bands, and is only rough.", "Coordinates of k are in the reciprocal axes of the conventional cell."], "values": {"band_gap_eV": 4.09, "gap_type": "indirect, but nearly direct", "valence_top_at": "zone-boundary point k = (0, 0.5, 0)", "conduction_bottom_at": "near k = (0.33, −0.11, 0.11)", "least_direct_gap_eV": 4.1, "least_direct_gap_at": "near k = (0.33, −0.11, 0.11)", "band_gap_with_spin_orbit_eV": 4.09}, "structure": {"cell": {"a": 6.533, "b": 10.461, "c": 10.923, "alpha": 101.83, "beta": 101.16, "gamma": 92.02}, "sites": [["C", "2i", 0.0023, 0.3446, 0.4244], ["C", "2i", 0.0259, 0.1067, 0.4081], ["C", "2i", 0.0352, 0.2169, 0.3344], ["C", "2i", 0.0985, 0.7562, 0.198], ["C", "2i", 0.1365, 0.8119, 0.7864], ["C", "2i", 0.1158, 0.8581, 0.1359], ["C", "2i", 0.238, 0.7546, 0.3115], ["C", "2i", 0.2525, 0.2323, 0.304], ["C", "2i", 0.2715, 0.9607, 0.1875], ["C", "2i", 0.289, 0.1802, 0.1678], ["C", "2i", 0.397, 0.8543, 0.361], ["C", "2i", 0.4156, 0.9565, 0.2993], ["C", "2i", 0.44, 0.2204, 0.9879], ["C", "2i", 0.4438, 0.5024, 0.7682], ["H", "2i", -0.0216, 0.6766, 0.1566], ["H", "2i", 0.0129, 0.4286, 0.3811], ["H", "2i", 0.0093, 0.8611, 0.0474], ["H", "2i", 0.0256, 0.0096, 0.3485], ["H", "2i", 0.1183, 0.8877, 0.5551], ["H", "2i", 0.1306, 0.7369, 0.8422], ["H", "2i", 0.127, 0.9075, 0.8473], ["H", "2i", 0.1528, 0.6648, 0.5536], ["H", "2i", 0.1188, 0.3612, 0.5135], ["H", "2i", 0.156, 0.1205, 0.4902], ["H", "2i", 0.2251, 0.6747, 0.3594], ["H", "2i", 0.2883, 0.8124, 0.7585], ["H", "2i", 0.32, 0.1826, 0.9022], ["H", "2i", 0.3226, 0.5257, 0.8233], ["H", "2i", 0.4187, 0.5422, 0.6823], ["H", "2i", 0.4557, 0.3968, 0.7451], ["H", "2i", 0.4642, 0.8585, 0.9916], ["H", "2i", 0.4589, 0.9667, 0.6632], ["H", "2i", 0.507, 0.8516, 0.4483], ["H", "2i", 0.4641, 0.6995, 0.0276], ["O", "2i", 0.1562, 0.4407, 0.2133], ["O", "2i", 0.2781, 0.4737, 0.0195], ["O", "2i", 0.4072, 0.2769, 0.3852], ["N", "2i", 0.2908, 0.0584, 0.1194], ["N", "2i", 0.3449, 0.2683, 0.0985], ["S", "2i", 0.3128, 0.4282, 0.1364]], "relaxed_in": "r²SCAN+rVV10", "starting_structure": "a measured one from the Crystallography Open Database"}, "ground_state": {"method": "r²SCAN+rVV10", "program": "dft", "energy_above_hull_meV_per_atom": 197, "band_gap_eV": 3.08, "magnetic_order": "none"}, "notes_on_the_results": {"notes": ["Spin–orbit coupling doesn't change the gap in r²SCAN on this structure, and so is taken not to change HSE06's.", "The remaining notes are on the crystal's structure and ground state.", "Its volume ends 8% smaller than in the measured structure from which it began. The calculation leaves out thermal and zero-point expansion."]}, "run_times": {"this_property": ["HSE06 single point with band energies (80 atoms, 12 k-points, bands at 8 k-points): 53 s on 32 vCPUs (Intel Xeon).", "r²SCAN single point, 2 runs (80 atoms): 6 s (16 k-points) and 14 s (60 k-points) on 16 vCPUs (AMD EPYC).", "r²SCAN single point with band energies, 2 runs (80 atoms, 16 k-points): 21 s (bands at 45 k-points) and 54 s (bands at 95 k-points) on 16 vCPUs.", "r²SCAN+SOC single point with band energies (80 atoms, 16 k-points, with a search for the band edges over many further k-points): 34 s on 16 vCPUs (AMD EPYC).", "Together these used 63 vCPU-minutes.", "Of these, the runs added for a study of the band edges with spin–orbit coupling (methods run: r²SCAN, r²SCAN+SOC) used 34 vCPU-minutes.", "A calculation may also rest on runs that weren't added for it."]}}